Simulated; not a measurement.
{"property": "adsorption energy", "adsorbate": "CoCp2", "adsorbate_name": "bis(cyclopentadienyl)cobalt", "adsorbate_formula": "C10H10Co", "surface": "bare MgO(100)", "series": ["Adsorption of the compounds MCp2 on bare MgO(100), changing the central atom M", "Adsorption of CoCp2 on bare oxides, changing the oxide"], "definition": "The energy of the slab with one adsorbate, less those of the relaxed clean slab and the free adsorbate, so that a negative one means binding. It has no zero-point, thermal or spin–orbit term.", "method": "Plane-wave PAW DFT, with a dipole correction and Gaussian smearing of 0.01 eV, extrapolated to none. r²SCAN+rVV10 relaxed the slabs at a cutoff of 570 eV with the Γ point. rev-vdW-DF2, RPBE-D3, HSE06-D3 and ωB97M-V are self-consistent single points on those structures, at 510 eV (570 for ωB97M-V). D3 is the dftd3 library's, with zero damping for RPBE and Becke–Johnson damping for HSE06. The free adsorbate is in a box, at Γ, relaxed from a conformer that the learned potential OrbMol chose. The DFT code's cutoffs are the middle of a smooth edge, and its single points have its search for lower electronic states. Its runs with the adsorbate are spin-polarised, with the total moment held.", "slab": "The slab was cut from the bulk crystal, with 3 planes, of which the lowest is held. Its back is bare and relaxed. Its cell has 48 Mg and 48 O, and one adsorbate on one side, which is 0.71 per nm².", "search": "The learned potential PET-MAD with D3 and another learned potential proposed poses from 240 starts and 48 further moves. DFT took a few steps in 15 trials, and went on to relax 5. The search was for the whole molecule, and didn't look for its reactions, whose products may lie much lower. A further search with PET-MAD, from 80 more starts, let the molecule's ligands slip on its metal, and DFT's trials include its best whole poses. Starts were put in contact, so a barrier may lie between the gas and a structure here.", "known_errors": "Against 25 measured energies of small molecules on bare MgO, TiO₂ and ZnO, r²SCAN+rVV10 passed our check. It missed them by 0.12 eV on average (20% of their mean), always binding too strongly, and changes between like cases by 0.08 eV (23%). The other methods' errors in the energies were 9% in rev-vdW-DF2, 17% in RPBE-D3, 24% in HSE06-D3 and 19% in ωB97M-V. None of those adsorbates had Co, so this case counts as unchecked. In 76 adsorptions of molecules on silicon and, less often, its oxide and nitride, mostly weak ones, the mean differences from our values corrected to CCSD(T) were 8% (0.05 eV) for r²SCAN+rVV10, 10% for rev-vdW-DF2, 12% for ωB97M-V, 15% for RPBE-D3 and 17% for HSE06-D3. In 70 random cases, two searches that were at least as thorough as this one differed by over 0.05 eV in five (by up to 1.2 eV, or about 50%), and in a sixth only one of them found a minimum with the molecule whole. So a lower structure is missed in a few per cent or more. In 25 cases, 1.3 to 2 times the area moved the energy by 0.02 eV on average (1%), and 0.19 at most. In 27 cases on nine crystalline faces, a slab half as thick again moved it by 0.01 eV on average (1%) and 0.08 at most, but on rutile TiO₂(110) the thickness moved it by up to 0.3 eV (12%).", "adsorption_energy_eV": {"r²SCAN+rVV10": -0.57, "rev-vdW-DF2": -0.43, "RPBE-D3": -0.61, "HSE06-D3": -0.74, "ωB97M-V": -0.6}, "agreement": "The 5 functionals agree on the sign. They span 0.31 eV, or 54% of r²SCAN+rVV10's value.", "log10_of_the_desorption_rate_per_s": {"about": "Only an estimate, which takes the binding energy for the barrier. Its prefactor of 1e16 per second is assumed, and could be off by two or three powers of ten. Each 0.1 eV of error in the energy is about another, and r²SCAN+rVV10 mostly binds too strongly, so the true rate is probably higher, and may lie outside the range. A reaction may come first.", "150 °C": {"r²SCAN+rVV10": 9, "range_over_the_functionals": [7, 11]}, "300 °C": {"r²SCAN+rVV10": 11, "range_over_the_functionals": [9, 12]}}, "in_r²SCAN+rVV10": {"geometry": {"about": "A bond here is a distance within 0.4 Å of the sum of two covalent radii, or 0.3 Å with H.", "binding": "No atom of it is within bonding distance of the surface, and it has no ordinary hydrogen bond.", "pair_that_comes_nearest_to_a_bond_ang": {"adsorbate C to surface Mg": 2.88}, "height_of_its_lowest_C_over_the_outermost_Mg_and_O_ang": 2.85, "its_most_changed_bonds_free_and_adsorbed_ang": {"Co–C": [[2.091, 2.065], [2.066, 2.092], [2.109, 2.133], [2.092, 2.069]], "C–C": [[1.424, 1.436], [1.436, 1.424], [1.424, 1.435], [1.405, 1.416]]}, "largest_move_in_the_slab_but_for_H_ang": {"O": 0.06}, "shortest_distance_to_its_periodic_images_ang": 7.58}, "parts_of_the_energy_eV": {"straining_the_slab": 0.03, "straining_the_adsorbate": 0.0, "joining_the_two_in_those_shapes": -0.6}, "rVV10's_term_within_the_whole_eV": -0.34, "bader_charges_e": {"net_on_the_adsorbate's_atoms": -0.03}, "dipole_of_the_free_adsorbate_debye": 0.04, "shift_of_the_vacuum_level_on_adsorption_eV": -0.23, "moments_muB": {"free_adsorbate": 1.0, "clean_slab": 0.0, "slab_with_the_adsorbate": 1.0, "of_which_on_the_adsorbate_by_hirshfeld": 0.97}, "structure": {"about": "In Å, from the slab's nearest atom, with z along the outward normal.", "cell_ang": [[11.866, 0.0, 0.0], [0.0, 11.866, 0.0], [0.0, 0.0, 25.0]], "adsorbate": ["Co -1.12 -0.96 4.70", "C -2.21 -1.01 6.51", "C -1.55 0.25 6.30", "C -0.14 0.03 6.29", "C 0.06 -1.36 6.35", "C -1.22 -2.01 6.51", "H -3.28 -1.17 6.58", "H -2.05 1.20 6.22", "H 0.61 0.79 6.16", "H 1.01 -1.87 6.30", "H -1.38 -3.07 6.59", "C -1.78 -0.04 2.99", "C -0.37 -0.24 2.84", "C -0.13 -1.62 3.01", "C -1.40 -2.30 3.12", "C -2.42 -1.32 3.08", "H -2.28 0.92 2.97", "H 0.38 0.54 2.77", "H 0.84 -2.10 3.01", "H -1.54 -3.36 3.23", "H -3.48 -1.49 3.17"], "nearest_atoms_of_the_slab": ["Mg 0.00 0.00 0.00", "O 1.49 1.49 0.02", "O -1.48 1.50 0.00", "O 1.50 -1.48 0.00", "Mg -2.95 0.00 -0.03", "Mg 0.00 -2.95 -0.03", "O -1.48 -1.48 -0.05", "O -4.44 -1.47 0.01", "O -1.47 -4.44 0.01", "Mg -2.95 -2.95 -0.03", "O -4.44 1.49 0.02", "Mg -2.96 2.98 -0.04", "Mg 0.01 2.97 -0.04", "Mg 2.98 -2.96 -0.04", "O 1.49 -4.44 0.01", "Mg 2.98 0.01 -0.04"]}}, "orbital_levels_from_the_vacuum_eV": {"about": "A thin slab's edges differ from a thick crystal's, and may be those of either face. An empty level within 1.2 eV of the vacuum is left out.", "r²SCAN+rVV10": {"clean_slab_over_the_whole_zone": {"highest_filled": -5.45, "lowest_empty": -1.36}, "free_adsorbate": {"highest_filled": -3.04, "lowest_empty": -2.17}, "with_the_adsorbate_on_the_mesh": {"highest_filled": -3.32, "lowest_empty": -2.44, "shares_of_those_on_the_adsorbate": [0.97, 0.97]}}, "HSE06": {"clean_slab_over_the_whole_zone": {"highest_filled": -6.1, "lowest_empty": -1.22}, "free_adsorbate": {"highest_filled": -3.93, "lowest_empty": -1.5}, "with_the_adsorbate_on_the_mesh": {"highest_filled": -4.18, "lowest_empty": -1.76, "shares_of_those_on_the_adsorbate": [0.97, 0.97]}}}, "runs_below": "They are those on the slab with its adsorbate, and any that ran out of memory. The references' had like inputs, and are left out with their warnings. The first steps were stopped after six on purpose, which the DFT code can call a failure.", "run_times": ["relaxations with a learned potential, and not DFT (117 atoms): 41 s on one shared H100.", "search for poses with the learned potential PET-MAD-S 1.6.0 and D3, 2 runs (117 atoms): 1,287 to 1,541 s each on 16 vCPUs (AMD EPYC).", "r²SCAN+rVV10 first steps from several poses in the DFT code, 4 runs (117 atoms): 554 to 1,064 s each on 8 vCPUs (AMD EPYC, Intel Xeon).", "r²SCAN+rVV10 relaxation, 7 runs (117 atoms): 521 to 2,738 s each on 8 vCPUs (AMD EPYC, Intel Xeon).", "r²SCAN+rVV10 single point, 2 runs (117 atoms): 299 to 504 s each on 8 vCPUs (AMD EPYC, Intel Xeon).", "rev-vdW-DF2 and RPBE single points (117 atoms): 126 s on 8 vCPUs (AMD EPYC).", "HSE06 single point (117 atoms): 1,851 s on 8 vCPUs (Intel Xeon).", "run in the DFT code that needed more memory: 689 s on 8 vCPUs (Intel Xeon).", "ωB97M-V single point (117 atoms): 3,613 s on 16 vCPUs (AMD EPYC)."]}